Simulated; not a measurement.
{"formula": "Rb2Cd3Sn2S8", "space_group": "P-1", "property": "Bader charges", "method": {"name": "r²SCAN+rVV10, with Bader's analysis of the density", "program": "our DFT code", "known_error": "In our tests on over 100 crystals, our DFT code's and VASP's mean charges of an element differed by 0.01 e in the median, and by about 0.3 e at most, in perchlorates, where our DFT code's match a calculation with all the electrons."}, "notes": ["Sites are numbered by element in the order of the structure's list, and are given only where an element's atoms differ by 0.05 e or more.", "A Bader charge is not an oxidation state: in a salt it's usually smaller, and in an alloy it also counts how the atoms share the space.", "Our own script averages the atoms' charges, and gives any maximum of the density on a bond between two like atoms of a non-metal or metalloid to those atoms.", "The values leave out spin–orbit coupling.", "The remaining notes are on the crystal's structure and ground state.", "The gap in r²SCAN+rVV10 is typically 20 to 30% too narrow, by our tests."], "structure": {"cell": {"a": 6.753, "b": 8.178, "c": 8.402, "alpha": 105.37, "beta": 91.05, "gamma": 110.82}, "sites": [["Rb", "2i", 0.3718, 0.5324, 0.7394], ["Cd", "1a", 0, 0, 0], ["Cd", "2i", 0.1682, 0.9475, 0.613], ["Sn", "2i", 0.2539, 0.8138, 0.2127], ["S", "2i", 0.0153, 0.6988, 0.9605], ["S", "2i", 0.1663, 0.6569, 0.4194], ["S", "2i", 0.2315, 0.1097, 0.3555], ["S", "2i", 0.4019, 0.1722, 0.8665]], "relaxed_in": "r²SCAN+rVV10", "starting_structure": "a calculated one from the Open Quantum Materials Database"}, "values": {"mean_charges_e": {"Rb": 0.85, "Cd": 0.9, "Sn": 1.57, "S": -0.94}, "charges_of_unlike_sites_e": {"S1": -0.89, "S2": -0.92, "S3": -1.0, "S4": -0.96}, "mean_basin_volumes_Å3": {"Rb": 29.8, "Cd": 19.6, "Sn": 18.0, "S": 32.6}}, "ground_state": {"method": "r²SCAN+rVV10", "program": "our DFT code", "energy_above_hull_meV_per_atom": 64, "magnetic_order": "none"}, "run_times": {"this_property": ["Our DFT code, r²SCAN+rVV10 single point with Bader charges (15 atoms, 120 k-points): 32 s on 16 vCPUs (Intel Xeon)."]}}